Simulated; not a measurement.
{"formula": "MgCdTe2", "space_group": "R3m", "property": "surface energy and band edges", "of": {"face": "(1 1 -2 0)", "termination": "MgCdTe2, with MgCdTe2 at 2.29 Å beneath it as cut"}, "method": {"name": "r²SCAN+rVV10 on a slab, with HSE06 for the band edges that are marked so", "program": "dft", "known_error": "In our tests on ten faces, ionisation energies were on average 0.4 eV off in HSE06 and 0.8 in r²SCAN, and up to 1.1 and 1.7 too low (MgO), and seven faces' affinities 0.3 and 0.4 eV off on average, and up to 0.9 and 1.2; the surface energy is untested."}, "notes": ["The cut breaks 3.4 Cd–Te (2.82 Å) and 3.4 Mg–Te (2.79 Å) bonds per nm², for the two new faces together.", "The slab is bare and stoichiometric. A learned potential (PET-OMat) chose its cut and starting positions, from which r²SCAN+rVV10 relaxed it, with its middle held. A reconstruction may have been missed.", "The remaining notes are on the crystal's structure and ground state.", "The gap in r²SCAN+rVV10 is typically 20 to 30% too narrow, by our tests.", "With spin–orbit coupling a gap in r²SCAN+rVV10 is usually too narrow, so it needn't be nearer the real one than the gap without."], "values": {"surface_energy_J_per_m2": 0.42, "ionisation_energy_eV": 5.74, "electron_affinity_eV": 3.89, "ionisation_energy_hse06_eV": 5.96, "electron_affinity_hse06_eV": 3.75, "gap_at_face_eV": 1.85, "tensile_surface_stress_averaged_over_directions_N_per_m": 0.3, "outer_atoms_move_out_from_slab_middle_A": {"Te": 0.22, "Cd": -0.57, "Mg": -0.56}}, "structure": {"cell": {"a": 4.585, "c": 22.399}, "sites": [["Mg", "3a", 0, 0, 0], ["Cd", "3a", 0, 0, 0.4986], ["Te", "3a", 0, 0, 0.3725], ["Te", "3a", 0, 0, 0.8755]], "relaxed_in": "r²SCAN+rVV10", "starting_structure": "a calculated one from the Alexandria database", "slab": {"atoms": 40, "thickness_A": 22.9, "surface_cell": {"a": 7.92, "b": 7.94, "gamma": 109.5}}}, "ground_state": {"method": "r²SCAN+rVV10", "program": "dft", "energy_above_hull_meV_per_atom": 2, "magnetic_order": "none"}, "notes_on_the_results": {"notes": ["The values leave out spin–orbit coupling, which takes the crystal's gap from 1.85 to 1.59 eV, and can move both band edges."]}, "run_times": {"this_property": ["The learned potential PET-OMat, first guess at the structure, which DFT may not use (4 atoms): 10 s on 4 vCPUs (AMD EPYC).", "The learned potential PET-OMat, screening and relaxations of candidate slabs, 4 runs (at most 128 atoms): from 20 s (1 face) to 2.5 min (12 faces) on 16 vCPUs (AMD EPYC), summing to 4.2 min.", "r²SCAN+rVV10 relaxation in a fixed cell, 6 runs (cell with vacuum): from 33 s (28 atoms, 8 k-points, 4 steps) to 58 s (56 atoms, 4 k-points, 7 steps) on 16 vCPUs, summing to 4.8 min.", "r²SCAN+rVV10 single point, 13 runs (cell with vacuum): from 21 s (40 atoms, 4 k-points) to 2.2 min (28 atoms, 72 k-points) on 16 vCPUs, summing to 11 min.", "r²SCAN+rVV10 single point, 7 runs: from 7 s (4 atoms, 99 k-points) to 57 s (4 atoms, 1,584 k-points) on 4 vCPUs (AMD EPYC), summing to 3.0 min.", "r²SCAN+rVV10 single point with band energies, 3 runs (cell with vacuum): from 74 s (40 atoms, 9 k-points, bands at 20 k-points) to 2.0 min (56 atoms, 9 k-points, bands at 14 k-points) on 16 vCPUs (AMD EPYC), summing to 4.8 min.", "r²SCAN+rVV10 single point with band energies (4 atoms, 64 k-points, bands at 1 k-point): 6 s on 4 vCPUs (AMD EPYC).", "HSE06 single point (4 atoms, 64 k-points): 8 s on 16 vCPUs (AMD EPYC).", "HSE06 single point, 2 runs (28 atoms, cell with vacuum): 6.7 min (3 k-points) and 12 min (4 k-points) on 16 vCPUs (AMD EPYC).", "HSE06 single point (40 atoms, 4 k-points, cell with vacuum): 23 min on 32 vCPUs (AMD EPYC).", "Together these used 24 vCPU-hours.", "These runs were for 5 cuts of its faces together."]}}